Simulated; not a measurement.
{"formula": "Ba3NpS6", "space_group": "R-3c", "property": "refractive index and optical absorption", "method": {"name": "r²SCAN+rVV10 by independent particles, moved to HSE06's gap, without excitons, local fields, phonons or spin–orbit coupling", "program": "dft", "known_error": "We have no test on magnets, and in our tests on 54 other crystals with direct gaps over 1.2 eV, it missed the refractive index measured below the gap by 3% on average."}, "notes": ["In a magnet one shift for all transitions is crude, and those within an ion's own shell, which colour many such crystals, are missing. With Np, spin–orbit coupling could lower the edge by anything from almost nothing to about 1.2 eV, and no value from this spectrum is corrected for that. If p, d or f levels of Np form a band edge, spin–orbit coupling mixes them, which can brighten a weak or forbidden transition, though not one that parity forbids. r²SCAN+rVV10 misplaces the f levels of Np, so the transitions from or to them are unreliable.", "Spin–orbit coupling, which is left out, splits a partly filled f shell, and may change the gap and this spectrum markedly.", "The onsets share the error of HSE06's gap. We have no test on such magnets, and in our tests on four magnetic dioxides of actinides HSE06 missed the measured gap by 0.3 eV on average.", "Coordinates of k are in the reciprocal axes of the conventional cell.", "The remaining notes are on the crystal's structure and ground state.", "A partly filled 5f shell has several states in r²SCAN, and a calculation can end in one that is up to 0.1 eV per atom above the lowest, with another gap and another ranking of the magnetic orders.", "The ground state's moments on neptunium are the spins alone, without the orbital moments that spin–orbit coupling brings. The real moments on neptunium, and their order, may be quite different, or they may vanish.", "r²SCAN puts the filled 5f levels of neptunium too high and the empty ones too low, so the real gap may be much wider than r²SCAN's.", "With spin–orbit coupling a gap in r²SCAN+rVV10 is usually too narrow, so it needn't be nearer the real one than the gap without.", "r²SCAN+rVV10 can choose the wrong magnetic order, or give one to a crystal that really has none."], "structure": {"cell": {"a": 11.982, "c": 14.624}, "sites": [["Ba", "18e", 0.365, 0, 0.25], ["Np", "6b", 0, 0, 0], ["S", "36f", 0.0237, 0.1844, 0.4002]], "relaxed_in": "r²SCAN+rVV10", "starting_structure": "a calculated one from the Alexandria database"}, "values": {"refractive_index_at_long_wavelengths": 2.51, "electronic_permittivity": 6.31, "refractive_index_at_589_nm": 2.81, "refractive_index_at_589_nm_by_polarisation": {"across c": 2.91, "along c": 2.61}, "birefringence_at_long_wavelengths": 0.106, "birefringence_at_589_nm": 0.301, "abbe_number": null, "onset_of_direct_absorption_at_1_per_μm_eV": 1.6, "onset_above_band_gap_eV": 0.04, "onset_of_direct_absorption_at_10_per_μm_eV": 1.89, "direct_absorption_at_589_nm_per_μm": 19, "efficiency_of_an_ideal_solar_cell_0.5_μm_thick_by_direct_absorption_percent": 29.7}, "ground_state": {"method": "r²SCAN+rVV10", "program": "dft", "energy_above_hull_meV_per_atom": 83, "magnetic_order": "antiferromagnetic"}, "notes_on_the_results": {"notes": ["Every transition is moved up by 0.44 eV, which makes the least direct gap 1.56 eV, as in HSE06. That is also its band gap.", "The transition across r²SCAN+rVV10's least direct gap, at the zone-boundary point k = (0.5, 0.5, 0), is weak: its Kane energy 2|p|²/m is 0.10 eV, as a mean over polarisations (0.08 across c and 0.13 along c). The first transition at that point whose mean Kane energy is 1 eV or more lies 2.15 eV higher.", "The polarisations' onsets lie close together: their spread, from where one reaches 1 per μm to where all do, is 0.03 eV.", "Up to 9 eV, the mean ε₂, smoothed by 0.1 eV, has peaks of 4.8 at 2.1 eV, 4.7 at 4.3 eV and 5.2 at 8.2 eV.", "Light of 589 nm lies above the direct gap, so the index there is the real part of a complex one, which we haven't tested and which can change fast with the wavelength. The mean index doesn't rise from 656 nm to 486, where it is 3.23 and 2.35, so it has no Abbe number.", "Sunlight (AM1.5G) offers 26.8 mA/cm² above the band gap of 1.56 eV, of which a film 500 nm thick on a mirror, with no reflection at its front, absorbs 25.5. With only the radiative loss of a perfect absorber with that gap, a film's efficiency would be 29.7%."]}, "run_times": {"this_property": ["HSE06 single point with band energies (20 atoms, 3×3×3 k-mesh, bands at 3 k-points, spin-polarised): 13 min on 16 vCPUs (Intel Xeon).", "PBEsol+U single point, 4 runs (20 atoms, 4 k-points, spin-polarised): 14 to 50 s each on 4 vCPUs (Intel Xeon), summing to 2.2 min.", "PBEsol+U search for the lowest filling of the orbitals (20 atoms, 4 k-points, spin-polarised, light settings): 16 s on 4 vCPUs (Intel Xeon).", "HSE06 single point (20 atoms, 3×3×3 k-mesh, spin-polarised): 7.0 min on 16 vCPUs (Intel Xeon).", "r²SCAN+rVV10 single point with independent-particle optics, 2 runs (20 atoms, 80 k-points, spin-polarised): 1.8 min (1 k-point for the optics, 86 empty bands) and 22 min (160 empty bands, k·p interpolation between the k-points) on 16 vCPUs (Intel Xeon).", "Together these used 12 vCPU-hours."]}}